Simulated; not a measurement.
{"series": "recombinative desorption, as the crystal changes (reaction: Cl* + H* → HCl(g); face: (001)-2×1; cover of the other sites: H; strain: that of growth on Ge; at neighbouring atoms of two dimers in one row (Ge–Cl and Ge–H))", "what_changes": "the crystal", "about": "These values are gathered from the members' own records, and the series may have further members that aren't given here. A pair of members is compared in the methods that have both. The methods disagree on it if two put it in opposite orders, each by more than any stated margin, and it's otherwise too close to tell if one is within that margin. Signs are counted likewise. A percentage is null where the mean size is within the margin. Agreement between methods doesn't show that they're right.", "quantities": [{"quantity": "the largest rise on the whole way from the reactants to the products, any desorption included, in eV", "methods_and_checks": [{"for": ["Ge"], "about": "Plane-wave PAW DFT on slabs in the DFT code, with no zero-point terms. A learned potential proposed the structures, r²SCAN+rVV10 converged them, and any other method is a single point on those. This sort of step missed our check against measurements. Against 6 measured barriers to the desorption of H₂ from Si, Ge and diamond, and of HCl and HBr from Ge, with zero-point terms added and the lowest of our mechanisms for each, r²SCAN+rVV10 was off by 0.33 eV on average (15% of their mean size), and too high in 4. On the same structures the error was 0.34 eV (15%) in HSE06-D3(BJ), 0.43 eV (19%) in rev-vdW-DF2, 0.49 eV (21%) in RPBE. Of 8 differences over 0.3 eV between those cases, r²SCAN+rVV10 had the right sign in 8, and was off by 0.63 eV (39%) on average. Most of the references rest on desorption peaks with an assumed prefactor, and are uncertain by about 15%. The largest misses, on diamond, are each for one mechanism. RPBE has no dispersion term, so can put a state that dispersion binds, as it does a large adsorbed molecule, far too high. The methods' agreement is therefore also counted without it. A value “on a cluster” is a hybrid's on the slab, corrected to the named method on a cluster that is cut from it, and so isn't independent of that hybrid's."}, {"for": ["Ge₀.₈₇₅Sn₀.₁₂₅"], "about": "Plane-wave PAW DFT on slabs in the DFT code, with no zero-point terms. A learned potential proposed the structures, r²SCAN+rVV10 converged them, and any other method is a single point on those. This sort of step missed our check against measurements. Against 6 measured barriers to the desorption of H₂ from Si, Ge and diamond, and of HCl and HBr from Ge, with zero-point terms added and the lowest of our mechanisms for each, r²SCAN+rVV10 was off by 0.33 eV on average (15% of their mean size), and too high in 4. On the same structures the error was 0.34 eV (15%) in HSE06-D3(BJ), 0.43 eV (19%) in rev-vdW-DF2, 0.49 eV (21%) in RPBE. Of 8 differences over 0.3 eV between those cases, r²SCAN+rVV10 had the right sign in 8, and was off by 0.63 eV (39%) on average. Most of the references rest on desorption peaks with an assumed prefactor, and are uncertain by about 15%. The largest misses, on diamond, are each for one mechanism. RPBE has no dispersion term, so can put a state that dispersion binds, as it does a large adsorbed molecule, far too high. The methods' agreement is therefore also counted without it."}], "members": [{"member": "Ge", "note": "No saddle was found.", "r²SCAN+rVV10": 2.36, "HSE06-D3(BJ)": 2.35, "rev-vdW-DF2": 1.92, "RPBE": 1.66, "ωB97M-V on a cluster": 2.46}, {"member": "Ge₀.₈₇₅Sn₀.₁₂₅", "note": "Its own record lists a doubt.", "r²SCAN+rVV10": 2.16, "HSE06-D3(BJ)": 2.16, "rev-vdW-DF2": 1.72, "RPBE": 1.72}], "agreement": {"margin": 0.03, "all methods but RPBE and ωB97M-V on a cluster": {"on_each_member's_sign": {"agree": 2, "disagree": 0}, "on_each_pair's_order": {"agree": 1, "disagree": 0}}, "all methods": {"on_each_member's_sign": {"agree": 2, "disagree": 0}, "on_each_pair's_order": {"agree": 0, "disagree": 1}}, "HSE06-D3(BJ) against r²SCAN+rVV10": {"on_each_member's_sign": {"agree": 2, "disagree": 0}, "on_each_pair's_order": {"agree": 1, "disagree": 0}, "mean_difference": -0.005, "mean_absolute_difference_as_percent_of_the_mean_size": 0.2, "mean_absolute_difference_in_changes_between_members_as_percent_of_their_mean_size": 5.0}, "rev-vdW-DF2 against r²SCAN+rVV10": {"on_each_member's_sign": {"agree": 2, "disagree": 0}, "on_each_pair's_order": {"agree": 1, "disagree": 0}, "mean_difference": -0.44, "mean_absolute_difference_as_percent_of_the_mean_size": 19.5, "mean_absolute_difference_in_changes_between_members_as_percent_of_their_mean_size": 0.0}, "RPBE against r²SCAN+rVV10": {"on_each_member's_sign": {"agree": 2, "disagree": 0}, "on_each_pair's_order": {"agree": 0, "disagree": 1}, "mean_difference": -0.57, "mean_absolute_difference_as_percent_of_the_mean_size": 25.2, "mean_absolute_difference_in_changes_between_members_as_percent_of_their_mean_size": 130.0}}}, {"quantity": "the reaction energy, in eV", "methods_and_checks": [{"for": ["Ge"], "about": "Plane-wave PAW DFT on slabs in the DFT code, with no zero-point terms. A learned potential proposed the structures, r²SCAN+rVV10 converged them, and any other method is a single point on those. This sort of step missed our check against measurements. Against 6 measured barriers to the desorption of H₂ from Si, Ge and diamond, and of HCl and HBr from Ge, with zero-point terms added and the lowest of our mechanisms for each, r²SCAN+rVV10 was off by 0.33 eV on average (15% of their mean size), and too high in 4. On the same structures the error was 0.34 eV (15%) in HSE06-D3(BJ), 0.43 eV (19%) in rev-vdW-DF2, 0.49 eV (21%) in RPBE. Of 8 differences over 0.3 eV between those cases, r²SCAN+rVV10 had the right sign in 8, and was off by 0.63 eV (39%) on average. Most of the references rest on desorption peaks with an assumed prefactor, and are uncertain by about 15%. The largest misses, on diamond, are each for one mechanism. RPBE has no dispersion term, so can put a state that dispersion binds, as it does a large adsorbed molecule, far too high. The methods' agreement is therefore also counted without it. A value “on a cluster” is a hybrid's on the slab, corrected to the named method on a cluster that is cut from it, and so isn't independent of that hybrid's."}, {"for": ["Ge₀.₈₇₅Sn₀.₁₂₅"], "about": "Plane-wave PAW DFT on slabs in the DFT code, with no zero-point terms. A learned potential proposed the structures, r²SCAN+rVV10 converged them, and any other method is a single point on those. This sort of step missed our check against measurements. Against 6 measured barriers to the desorption of H₂ from Si, Ge and diamond, and of HCl and HBr from Ge, with zero-point terms added and the lowest of our mechanisms for each, r²SCAN+rVV10 was off by 0.33 eV on average (15% of their mean size), and too high in 4. On the same structures the error was 0.34 eV (15%) in HSE06-D3(BJ), 0.43 eV (19%) in rev-vdW-DF2, 0.49 eV (21%) in RPBE. Of 8 differences over 0.3 eV between those cases, r²SCAN+rVV10 had the right sign in 8, and was off by 0.63 eV (39%) on average. Most of the references rest on desorption peaks with an assumed prefactor, and are uncertain by about 15%. The largest misses, on diamond, are each for one mechanism. RPBE has no dispersion term, so can put a state that dispersion binds, as it does a large adsorbed molecule, far too high. The methods' agreement is therefore also counted without it."}], "members": [{"member": "Ge", "r²SCAN+rVV10": 2.36, "HSE06-D3(BJ)": 2.35, "rev-vdW-DF2": 1.92, "RPBE": 1.66, "ωB97M-V on a cluster": 2.46}, {"member": "Ge₀.₈₇₅Sn₀.₁₂₅", "note": "Its own record lists a doubt.", "r²SCAN+rVV10": 2.16, "HSE06-D3(BJ)": 2.16, "rev-vdW-DF2": 1.72, "RPBE": 1.42}], "agreement": {"margin": 0.03, "all methods but RPBE and ωB97M-V on a cluster": {"on_each_member's_sign": {"agree": 2, "disagree": 0}, "on_each_pair's_order": {"agree": 1, "disagree": 0}}, "all methods": {"on_each_member's_sign": {"agree": 2, "disagree": 0}, "on_each_pair's_order": {"agree": 1, "disagree": 0}}, "HSE06-D3(BJ) against r²SCAN+rVV10": {"on_each_member's_sign": {"agree": 2, "disagree": 0}, "on_each_pair's_order": {"agree": 1, "disagree": 0}, "mean_difference": -0.005, "mean_absolute_difference_as_percent_of_the_mean_size": 0.2, "mean_absolute_difference_in_changes_between_members_as_percent_of_their_mean_size": 5.0}, "rev-vdW-DF2 against r²SCAN+rVV10": {"on_each_member's_sign": {"agree": 2, "disagree": 0}, "on_each_pair's_order": {"agree": 1, "disagree": 0}, "mean_difference": -0.44, "mean_absolute_difference_as_percent_of_the_mean_size": 19.5, "mean_absolute_difference_in_changes_between_members_as_percent_of_their_mean_size": 0.0}, "RPBE against r²SCAN+rVV10": {"on_each_member's_sign": {"agree": 2, "disagree": 0}, "on_each_pair's_order": {"agree": 1, "disagree": 0}, "mean_difference": -0.72, "mean_absolute_difference_as_percent_of_the_mean_size": 31.9, "mean_absolute_difference_in_changes_between_members_as_percent_of_their_mean_size": 20.0}}}]}